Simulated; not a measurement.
{"formula": "Cs2Gd6N2Te7", "space_group": "C2/m", "property": "Raman spectrum", "method": {"name": "harmonic modes at Γ, from force constants by displacements in r²SCAN+rVV10, and Raman tensors by perturbation theory in PBEsol, with Placzek's formula for a powder's areas at 532 nm and 300 K, off resonance", "program": "The DFT code, with our own scripts for the modes, their symmetries and their areas", "known_error": "In our tests on 11 magnets with a gap, ten of them with a U, half of 62 measured Raman lines were met within 1.2%, and nine in ten within 3.8%."}, "notes": ["Strongest means of largest area. Widths aren't calculated, and a narrow line may stand taller.", "At third order the DFT code takes a magnet only in a GGA without a U, whose gap is usually far too narrow, and the response may then be several times too large.", "Only a few kinds of bond are examined in naming a mode's motion, so it may also stretch others.", "Scattering by magnons is left out.", "The values leave out spin–orbit coupling.", "The remaining notes are on the crystal's structure and ground state.", "Without spin–orbit coupling, a narrow gap in r²SCAN+rVV10 of a compound of Sb, Te, Hg or Tl can be too wide as well as too narrow.", "With spin–orbit coupling a gap in r²SCAN+rVV10 is usually too narrow, so it needn't be nearer the real one than the gap without.", "r²SCAN+rVV10 can choose the wrong magnetic order, or give one to a crystal that really has none."], "caution": "Some of these results are doubtful; see the notes after them.", "values": {"lines_allowed_by_symmetry": 24, "strongest_line_cm-1": null, "strongest_line_percent_of_area": null, "strongest_line_efficiency_1e-9_per_cm_per_sr": null, "total_efficiency_1e-9_per_cm_per_sr": null, "lines": [{"frequency_cm-1": 33, "symmetry": "Bg", "area_percent_of_strongest": null, "kinetic_energy_and_motion": "Gd 53%, Te 41%"}, {"frequency_cm-1": 38, "symmetry": "Ag", "area_percent_of_strongest": null, "kinetic_energy_and_motion": "Te 42%, Gd 30%, Cs 28%"}, {"frequency_cm-1": 42, "symmetry": "Bg", "area_percent_of_strongest": null, "kinetic_energy_and_motion": "Cs 89%"}, {"frequency_cm-1": 43, "symmetry": "Ag", "area_percent_of_strongest": null, "kinetic_energy_and_motion": "Cs 72%"}, {"frequency_cm-1": 56, "symmetry": "Ag", "area_percent_of_strongest": null, "kinetic_energy_and_motion": "Cs 39%, Te 35%, Gd 26%"}, {"frequency_cm-1": 62, "symmetry": "Ag", "area_percent_of_strongest": null, "kinetic_energy_and_motion": "Te 44%, Gd 36%, Cs 20%"}, {"frequency_cm-1": 63, "symmetry": "Bg", "area_percent_of_strongest": null, "kinetic_energy_and_motion": "Gd 48%, Te 47%"}, {"frequency_cm-1": 72, "symmetry": "Ag", "area_percent_of_strongest": null, "kinetic_energy_and_motion": "Gd 37%, Cs 34%, Te 29%"}, {"frequency_cm-1": 78, "symmetry": "Bg", "area_percent_of_strongest": null, "kinetic_energy_and_motion": "Gd 70%, Te 30%"}, {"frequency_cm-1": 88, "symmetry": "Ag", "area_percent_of_strongest": null, "kinetic_energy_and_motion": "Te 74%, Gd 20%"}, {"frequency_cm-1": 93, "symmetry": "Bg", "area_percent_of_strongest": null, "kinetic_energy_and_motion": "Te 81%, Gd 19%"}, {"frequency_cm-1": 103, "symmetry": "Ag", "area_percent_of_strongest": null, "kinetic_energy_and_motion": "Te 70%, Gd 30%"}, {"frequency_cm-1": 105, "symmetry": "Ag", "area_percent_of_strongest": null, "kinetic_energy_and_motion": "Gd 75%, Te 22%"}, {"frequency_cm-1": 106, "symmetry": "Ag", "area_percent_of_strongest": null, "kinetic_energy_and_motion": "Te 62%, Gd 36%"}, {"frequency_cm-1": 114, "symmetry": "Bg", "area_percent_of_strongest": null, "kinetic_energy_and_motion": "Te 51%, Gd 49%"}, {"frequency_cm-1": 114, "symmetry": "Bg", "area_percent_of_strongest": null, "kinetic_energy_and_motion": "Gd 55%, Te 44%"}, {"frequency_cm-1": 122, "symmetry": "Ag", "area_percent_of_strongest": null, "kinetic_energy_and_motion": "Gd 57%, Te 42%"}, {"frequency_cm-1": 124, "symmetry": "Ag", "area_percent_of_strongest": null, "kinetic_energy_and_motion": "Te 94%"}, {"frequency_cm-1": 149, "symmetry": "Ag", "area_percent_of_strongest": null, "kinetic_energy_and_motion": "Gd 64%, Te 36%"}, {"frequency_cm-1": 157, "symmetry": "Ag", "area_percent_of_strongest": null, "kinetic_energy_and_motion": "Gd 72%, Te 27%"}, {"frequency_cm-1": 175, "symmetry": "Ag", "area_percent_of_strongest": null, "kinetic_energy_and_motion": "Gd 90%"}, {"frequency_cm-1": 287, "symmetry": "Bg", "area_percent_of_strongest": null, "kinetic_energy_and_motion": "N 99%; stretches Gd–N"}, {"frequency_cm-1": 513, "symmetry": "Ag", "area_percent_of_strongest": null, "kinetic_energy_and_motion": "N 96%; stretches Gd–N"}, {"frequency_cm-1": 544, "symmetry": "Ag", "area_percent_of_strongest": null, "kinetic_energy_and_motion": "N 96%; stretches Gd–N"}], "optical_modes_by_where_symmetry_allows_them": {"Raman": "16Ag + 8Bg", "infrared": "8Au + 16Bu"}, "mean_electronic_permittivity_in_PBEsol": null}, "structure": {"cell": {"a": 23.981, "b": 4.238, "c": 11.444, "beta": 103.71}, "sites": [["Cs", "4i", 0.0663, 0, 0.6974], ["Gd", "4i", 0.1648, 0, 0.391], ["Gd", "4i", 0.2158, 0, 0.13], ["Gd", "4i", 0.4098, 0, 0.8629], ["N", "4i", 0.1377, 0, 0.1956], ["Te", "2a", 0, 0, 0], ["Te", "4i", 0.2405, 0, 0.6623], ["Te", "4i", 0.3367, 0, 0.0584], ["Te", "4i", 0.4254, 0, 0.5952]], "relaxed_in": "r²SCAN+rVV10", "starting_structure": "a calculated one from the Open Quantum Materials Database"}, "ground_state": {"method": "r²SCAN+rVV10", "program": "dft", "energy_above_hull_meV_per_atom": 0, "magnetic_order": "antiferromagnetic", "kind_of_order_is_decided_in_this_method": false}, "notes_on_the_results": {"notes": ["Those differ slightly, which adds to the error of any difference between the runs, and can by itself fail a check.", "The program's own bound on the numerical error of the Raman tensors, in PBEsol, stayed over a quarter of their largest entry on the meshes that were tried. So the lines' areas, the permittivity and any longitudinal frequency are unsettled, and nothing that rests on them counts as a value.", "Its lines under 50 cm⁻¹ aren't counted among the strongest, in the shares or in the efficiencies. They lie close to the laser's own line, and their areas go nearly as the inverse square of an unsure frequency. As calculated, and in percent of the strongest line above 50 cm⁻¹, those areas are 25 at 33, 24 at 38, under 1 at 42 and 7 at 43 cm⁻¹.", "By the unsettled areas, the line of largest area above 50 cm⁻¹, at 124 cm⁻¹ and of symmetry Ag, has an efficiency of 660 × 10⁻⁹ per cm and steradian, and 12% of the area of all the lines above 50 cm⁻¹. Together, they have 5382 × 10⁻⁹ per cm and steradian.", "The line at 513 cm⁻¹ is 93% as strong as the strongest, so a small error could make them change places.", "In the vibration at 124 cm⁻¹, with the largest move of an atom taken as 0.1 Å, the first-order changes of length include −0.07 to +0.12 Å for Gd–Te (3.06 to 3.27 Å long, and changing most at 3.20) and −0.01 to +0.05 Å for Cs–Te (3.82 to 4.29 Å long, and changing most at 3.82).", "For the three strongest lines above 50 cm⁻¹ by the unsettled areas, the sites with at least 15% of the kinetic energy are: Te2 (66%) and Te3 (28%) in the Ag line at 124 cm⁻¹; N (96%) in the Ag line at 513 cm⁻¹; Te3 (21%), Te4 (20%), Gd1 (20%), Gd2 (19%) and Gd3 (18%) in the Ag line at 122 cm⁻¹. An element's sites are numbered in the structure's order.", "The Raman tensors hadn't settled with the k-points and the real-space grids. The DFT code bounds their error by 1410% of the largest entry, and a strength goes as their square.", "With a least direct gap of only 0.85 eV in PBEsol, the Raman strengths are rough, and in our test a gap of 1.2 eV gave ZnO the wrong strongest line. They grow fast as a gap narrows, so any error in the gap shows in them, and a laser of 2.33 eV that is near the real gap, or above it, gives other strengths, by resonance.", "A separate calculation of its harmonic spectrum, by frozen waves, found no imaginary mode at its own wavevectors.", "The remaining notes are on the crystal's structure and ground state.", "The magnetic order is undecided, since the lowest states are too close to rank with confidence.", "The gap depends on the order: in r²SCAN+rVV10 and on the same k-points, another state, with a net moment of 14.0 μB per formula unit, has a gap that is 0.11 eV narrower."]}, "run_times": {"this_property": ["r²SCAN+rVV10 finite-difference Γ-point phonons with their ground state (17 atoms, 60 k-points, spin-polarised): 33 min on 16 vCPUs (AMD EPYC).", "r²SCAN+rVV10 finite-difference Γ-point phonons with their ground state (17 atoms, 192 k-points, spin-polarised): 3.1 h on 16 vCPUs (AMD EPYC).", "PBEsol single point, 2 runs (17 atoms, 20 k-points, spin-polarised): 21 to 22 s each on 4 vCPUs (AMD EPYC).", "PBEsol single point (17 atoms, 96 k-points, spin-polarised): 67 s on 16 vCPUs (Intel Xeon).", "PBEsol DFPT Raman tensors and χ⁽²⁾ with their ground state (17 atoms, 20 k-points, 48-point k-mesh for the field's response in a reduced basis, spin-polarised): 44 min on 32 vCPUs (AMD EPYC).", "PBEsol DFPT Raman tensors and χ⁽²⁾ with their ground state, stopped by an error (17 atoms, 60 k-points, spin-polarised): 52 min on 16 vCPUs (Intel Xeon).", "PBEsol single point with band energies, 2 runs (17 atoms, 96 k-points, spin-polarised): 76 s (bands at 10 k-points) and 2.7 min (bands at 93 k-points) on 16 vCPUs (Intel Xeon).", "Together these used 98 vCPU-hours."]}}